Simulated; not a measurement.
{"formula": "Sc3Mn2Ga9", "space_group": "Immm", "property": "vacancy", "of": {"defect": "Sc vacancy", "site": ["Sc", "4i", 0, 0, 0.2965], "charge": 0}, "method": {"name": "r²SCAN supercell, relaxed in a fixed cell", "program": "dft", "known_error": "In 25 pure metals the vacancy's energy was 0.3 eV from the measured one on average and up to 1.1 eV off; no alloy or metallic compound was checked, and of magnetic compounds only two oxides, whose O vacancies were 0.3 and 0.9 eV too high."}, "notes": ["It is in an antiferromagnetic supercell of 84 atoms that repeats every 9.3 Å.", "In the compound the chemical potential of Sc is at most its element's, and wherever it is lower, the vacancy costs less by as much.", "An element's sites are numbered in the order in which the structure lists them.", "The remaining notes are on the crystal's structure and ground state.", "r²SCAN can give a metal moments that are too large, or that the real one lacks, and can choose the wrong order."], "values": {"formation_energy_with_its_atom_put_in_its_element_eV": 2.32, "the_same_with_no_atom_moved_eV": 2.41, "element_as": "hcp Sc (space group P6_3/mmc, ferromagnetic in r²SCAN, unlike the real metal; the moments lower that metal by about 40 meV per Sc atom)", "change_of_net_moment_muB": 0.6}, "structure": {"cell": {"a": 4.086, "b": 9.27, "c": 12.279}, "sites": [["Sc", "2a", 0, 0, 0], ["Sc", "4i", 0, 0, 0.2965], ["Mn", "4h", 0, 0.1713, 0.5], ["Ga", "2d", 0.5, 0, 0.5], ["Ga", "8l", 0, 0.2876, 0.1382], ["Ga", "8l", 0, 0.3666, 0.3489]], "relaxed_in": "r²SCAN", "starting_structure": "a guess, made by putting other elements into a known structure and scaling its cell"}, "ground_state": {"method": "r²SCAN", "program": "dft", "energy_above_hull_meV_per_atom": 13, "magnetic_order": "antiferromagnetic"}, "notes_on_the_results": {"notes": ["Of the sites that DFT relaxed, the cheapest is Sc2.", "Relaxing moves the nearest atoms: 14 Ga by 0.03 Å inwards on average; 2 Mn by under 0.01 Å.", "A learned potential (PET-OMat) gave DFT its first guesses, and found no other low minimum by pushing the atoms around this vacancy. Also relaxed: Sc1, 0.34 eV higher (its largest move is Mn's 0.08 Å). That comparison is only on the relaxation's coarser k-points."]}, "run_times": {"this_property": ["The learned potential PET-OMat, relaxations of a supercell with a vacancy (83 atoms, 2 defect positions): 48 s on 16 vCPUs (AMD EPYC).", "r²SCAN relaxation in a fixed cell, 3 runs (3×3×3 k-mesh, spin-polarised, 4 steps): from 2.1 min (83 atoms) to 4.9 min (84 atoms) on 16 vCPUs (Intel Xeon), summing to 12 min.", "r²SCAN single point, 5 runs (spin-polarised): from 26 s (28 atoms, 81 k-points) to 10 min (83 atoms, 120 k-points) on 16 vCPUs (Intel Xeon), summing to 18 min.", "Together these used 8.1 vCPU-hours.", "Its runs, timed or not, include those on the perfect crystal, but not any shared ones behind its element's energy."]}}